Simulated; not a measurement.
{"reaction": "AlBr3(NCMe) → AlBr3 + MeCN", "what": "Loss of NCMe from (acetonitrile)tribromoaluminium as a neutral molecule, in the gas", "ligands": {"NCMe": "acetonitrile"}, "about": "Each species is calculated as one uncharged molecule in vacuum, in its lowest form found, whatever its form in a real solid, liquid or vapour. Molecules are chosen to fill series, and some have never been made.", "series": ["Loss of NCMe from MBr3(NCMe) as a neutral molecule, in the gas", "Loss of L from AlBr3L as a neutral molecule, in the gas", "Loss of NCMe from Al(NCMe)Z3 as a neutral molecule, in the gas"], "method": {"program": "The DFT code, in Gaussian basis sets, with all electrons and scalar relativity (X2C).", "structures": "Shapes, conformers and spins were searched with the learned potential OrbMol-v2. The lowest few of each spin were then relaxed in PBE0-D3(BJ), which also gave the harmonic vibrations. That used x2c-TZVPPall on C and H, and the energies' basis on other atoms.", "energies": "Single points on those structures, each with a search for lower electronic states, in x2c-TZVPPall (quadruple zeta from K on) with added diffuse functions, and with no counterpoise correction. Open shells are unrestricted, and so is a singlet where that lowers it. Each species has the spin that is lowest in ωB97M-V, which is the main method. ωB97M(2) is a double hybrid.", "CCSD(T)": "On restricted Hartree–Fock orbitals, in x2c-TZVPPall, plus MP2's change on going to x2c-QZVPPall with added diffuse functions. Hf to Hg instead have cc-pwCVTZ-PP and cc-pwCVQZ-PP, with core potentials. The valence is correlated, with any shells just under it, and the rest is frozen. It isn't extrapolated to a complete basis.", "thermal_terms": "An ideal gas at 1 bar, of rigid rotors with PBE0-D3(BJ)'s unscaled harmonic vibrations. The entropy of modes under about 100 cm⁻¹ is damped by Grimme's formula. Only one conformer counts, so entropies and free energies of floppy molecules are rough. All the methods share these terms, and the spin–orbit shift.", "charges_and_bond_orders": "Intrinsic charges and spin populations come from the DFT code's own form of intrinsic atomic orbitals, and bond orders are Wiberg–Mayer indices in similar orbitals.", "spin_orbit_coupling": "Only degenerate radicals' first-order lowering is counted, from their PBE0 orbitals, or for a free atom from the DFT code's built-in PBE atom."}, "check_against_measurements": "On 25 measured binding enthalpies of neutral ligands (mostly CO on transition metals, and amines and ethers on group 13), ωB97M-V is off by a mean of 13 kJ/mol (12%), and misses the marks that were set beforehand. Its changes between like molecules are 52% off, and 23 of the 27 clear ones have the right sign. The other methods' mean errors are PBE0-D3(BJ) 14% (a miss), r²SCAN-D4 17% (a miss), ωB97M(2) 27% (a miss), CCSD(T) 9.9% on 18. CCSD(T)'s leaves out 2 cases with a free Cu atom or opposed spins, withheld by a rule made after this check showed that such values can be far off.", "check_of_the_search": "Of 139 random reactions that were searched again, with 2.5 times the effort and other random starts, 0 of 263 species and 2 of 32 saddles came out over 4 kJ/mol lower. The largest fall in a barrier was 41 kJ/mol (13%). The reaction enthalpies moved by a mean of 0.1 kJ/mol (0.04%). That leaves out 1 whose repeat hadn't ended.", "products_less_reactants": {"enthalpy_at_298_K_kJ_per_mol": {"ωB97M-V": 112.0, "PBE0-D3(BJ)": 115.5, "r²SCAN-D4": 116.8, "ωB97M(2)": 112.7, "CCSD(T)": 112.3}, "agreement": "The 5 values agree on its sign. They span 5 kJ/mol, or 4% of ωB97M-V's.", "its_parts_kJ_per_mol": {"ωB97M-V electronic energy": 118.2, "spin–orbit shift": 0.0, "PBE0-D3(BJ) zero-point energy": -5.0, "heating to 298 K": -1.2}, "PBE0-D3(BJ)_entropy_at_298_K_J_per_mol_K": 143, "ωB97M-V_Gibbs_energy_at_1_bar_kJ_per_mol": {"298 K": 69, "500 K": 37, "700 K": 6}, "D3(BJ)_dispersion's_part_of_PBE0's_value_kJ_per_mol": 10.2}, "the_broken_bond_in_PBE0-D3(BJ)": {"ligand": "NCMe", "distances_Å": {"Al–N": 1.967}, "bond_order": 0.43, "relaxed_force_constant_N_per_m": 133, "ligand's_intrinsic_charge_e": 0.26, "ligand's_Bader_charge_e": 0.0, "electronic_energy_to_part_the_unrelaxed_fragments_kJ_per_mol": 150, "their_relaxation_afterwards_kJ_per_mol": {"the rest": -27, "the ligand": -1}}, "ceilings_on_the_rate": {"method": "A rough ceiling, as no path was searched: the equilibrium constant, times the rate at which the two products would rejoin if every collision of hard spheres 5 Å across did so, and at most kT/h. A barrier to rejoining, a change of spin or the need to line up makes the real rate lower, perhaps by powers of ten. It's the forward rate alone, in the high-pressure limit, so a small molecule at a reactor's pressure can be far slower, and a surface far faster. The rates aren't checked against measurements, and an error of 10 kJ/mol changes one 8-fold at 300 °C. The methods share their entropies, whose error can be tenfold too, and isn't in the spread.", "200 °C": {"log10_of_the_rate_per_s": {"ωB97M-V": 5.2, "PBE0-D3(BJ)": 4.8, "r²SCAN-D4": 4.7, "ωB97M(2)": 5.1, "CCSD(T)": 5.2}, "spread_across_methods_in_powers_of_ten": 0.5, "in_ωB97M-V": {"set_by": "the products' parting", "ΔH_kJ_per_mol": 109, "log10_of_the_prefactor_of_exp(−ΔH/RT)_per_s": 17.3}}, "300 °C": {"log10_of_the_rate_per_s": {"ωB97M-V": 7.4, "PBE0-D3(BJ)": 7.1, "r²SCAN-D4": 7.0, "ωB97M(2)": 7.3, "CCSD(T)": 7.4}, "spread_across_methods_in_powers_of_ten": 0.4, "in_ωB97M-V": {"set_by": "the products' parting", "ΔH_kJ_per_mol": 108, "log10_of_the_prefactor_of_exp(−ΔH/RT)_per_s": 17.2}}, "400 °C": {"log10_of_the_rate_per_s": {"ωB97M-V": 8.9, "PBE0-D3(BJ)": 8.7, "r²SCAN-D4": 8.6, "ωB97M(2)": 8.9, "CCSD(T)": 8.9}, "spread_across_methods_in_powers_of_ten": 0.4, "in_ωB97M-V": {"set_by": "the products' parting", "ΔH_kJ_per_mol": 106, "log10_of_the_prefactor_of_exp(−ΔH/RT)_per_s": 17.2}}}, "species": [{"species": "AlBr3(NCMe)", "name": "(acetonitrile)tribromoaluminium", "formula": "C2H3AlBr3N", "spin": "singlet", "starts_relaxed": {"by the learned potential": 40, "by DFT, until clearly higher": 1}, "in_PBE0-D3(BJ)": {"bonds_to_the_centre": [{"ligand": "Br", "count": 3, "distances_Å": {"Al–Br": 2.267}, "bond_order": 0.9, "relaxed_force_constant_N_per_m": 192, "ligand's_intrinsic_charge_e": -0.35}, {"ligand": "NCMe", "count": 1, "distances_Å": {"Al–N": 1.967}, "bond_order": 0.43, "relaxed_force_constant_N_per_m": 133, "ligand's_intrinsic_charge_e": 0.26}], "angles_degrees": {"Br–Al–Br": [116], "Br–Al–N": [101]}, "centre's_charge_e": {"intrinsic": 0.8, "Bader": 2.39}, "dipole_moment_D": 9.81, "highest_filled_level_eV": -7.55, "orbital_gap_eV": 6.01, "zero_point_energy_kJ_per_mol": 133.7, "entropy_at_298_K_J_per_mol_K": 444, "strongest_harmonic_infrared_bands_[cm⁻¹,km/mol]": [[125, 12], [379, 74], [468, 282], [1450, 28], [2449, 135]], "atoms_Å": "Al 0.000 0.000 0.000; Br 0.837 1.184 -1.743; Br 0.077 1.013 2.027; Br 0.407 -2.230 -0.018; C -4.457 0.109 -0.893; C -3.048 0.075 -0.610; N -1.928 0.047 -0.386; H -4.836 -0.910 -0.977; H -4.627 0.639 -1.831; H -4.977 0.625 -0.085"}}, {"species": "AlBr3", "name": "aluminium tribromide", "formula": "AlBr3", "spin": "singlet", "starts_relaxed": {"by the learned potential": 16, "by DFT, until clearly higher": 3}, "in_PBE0-D3(BJ)": {"bonds_to_the_centre": [{"ligand": "Br", "count": 3, "distances_Å": {"Al–Br": 2.225}, "bond_order": 1.03, "relaxed_force_constant_N_per_m": 229, "ligand's_intrinsic_charge_e": -0.27}], "angles_degrees": {"Br–Al–Br": [120]}, "centre's_charge_e": {"intrinsic": 0.82, "Bader": 2.31}, "dipole_moment_D": 0.0, "highest_filled_level_eV": -8.61, "orbital_gap_eV": 6.89, "zero_point_energy_kJ_per_mol": 9.5, "entropy_at_298_K_J_per_mol_K": 345, "strongest_harmonic_infrared_bands_[cm⁻¹,km/mol]": [[170, 15], [507, 283]], "atoms_Å": "Al 0.000 0.000 0.000; Br 0.593 -1.362 -1.656; Br -0.031 2.201 -0.326; Br -0.561 -0.838 1.983"}}, {"species": "MeCN", "name": "acetonitrile", "formula": "C2H3N", "smiles": "CC#N", "spin": "singlet"}], "run_times": ["search over shapes, conformers and spins, with the learned potential OrbMol-v2, 3 runs (4 to 10 atoms): 12 to 76 s each on 4 vCPUs (AMD EPYC).", "PBE0-D3(BJ) relaxations and vibrations, in the DFT code (10 atoms): 217 s on 8 vCPUs (AMD EPYC).", "single points in four functionals, with PBE0's charges and bond orders, in the DFT code (10 atoms): 116 s on 8 vCPUs (AMD EPYC).", "PBE0-D3(BJ) relaxations and vibrations, in the DFT code, 2 runs (4 to 6 atoms): 22 to 179 s each on 4 vCPUs (AMD EPYC).", "single points in four functionals, with PBE0's charges and bond orders, in the DFT code, 2 runs (4 to 6 atoms): 14 to 35 s each on 4 vCPUs (AMD EPYC).", "CCSD(T) in a triple-zeta basis, and MP2 in a quadruple-zeta one, in the DFT code (10 atoms): 225 s on 16 vCPUs (AMD EPYC).", "CCSD(T) in a triple-zeta basis, and MP2 in a quadruple-zeta one, in the DFT code (4 atoms): 26 s on 8 vCPUs (AMD EPYC).", "CCSD(T) in a triple-zeta basis, and MP2 in a quadruple-zeta one, in the DFT code (6 atoms): 6 s on 4 vCPUs (AMD EPYC).", "PBE0-D3(BJ) single points of the two unrelaxed fragments, in the DFT code (4 atoms): 12 s on 4 vCPUs (AMD EPYC)."]}